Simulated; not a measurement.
{"conductor": "TaN (WC type)", "boundary": "(31-44) twin boundary", "disorientation_deg": 92, "series": ["The resistance of grain boundaries in TaN (WC type): twins by 180° about the boundary's normal", "The resistance of the (31-44) twin boundary in WC type conductors"], "method": "Landauer transmission at zero bias between two semi-infinite perfect crystals, from plane-wave PAW DFT in our DFT code, in r²SCAN, PBEsol and LAK (the meta-GGA of Lebeda, Aschebrock and Kümmel), all on one structure. The junction's potential comes from a slab of 274 atoms, with about 25 Å or more of each crystal, k-points that span 57 Å or more, Fermi–Dirac occupations at 300 K and no search for lower electronic states. Each crystal's potential comes from a bulk run of its own. The plane waves fade out smoothly around 510 eV in r²SCAN, 480 eV in PBEsol and 570 eV in LAK. The conductance per area, G, is averaged over the electrons' energies at 300 K, with the atoms at rest, and is summed over 1,199 inequivalent k-points in r²SCAN, which the program refined. With G₁ and G₂ the perfect crystals' ballistic conductances, the specific resistance is 1/G − (1/G₁ + 1/G₂)/2, a formula that takes the arriving electrons' directions to be randomised. 1 fΩ m² is 10⁻¹⁵ Ω m². In r²SCAN, PBEsol and LAK we left out the program's second self-consistent run, at 300 K and on refined k-points.", "structure_found_by": "The clean boundary is flat, ordered and at 0 K. 4,235 trials on interatomic potentials, ranked by the learned potential PET-MAD, proposed its forms, at the crystal's own composition. r²SCAN relaxed the best in a periodic bicrystal, whose boundaries are about 14 Å apart, and this is the lowest that ended soundly, or the simplest that ties with it. It was then set between two perfect crystals at r²SCAN's lattice, which were held at the offset of that bicrystal's grains, and r²SCAN relaxed the 20 Å between them again, in a slab with about 7 Å or more of each.", "tests": "On 15 ordered grain boundaries in 11 conductors, 25 Å of each crystal in the slab changed the resistance by at most 0.5%. Relaxing a region about 10 Å thicker around each of those boundaries changed its resistance by at most 2%. As a second code, SIESTA with TBtrans repeated 200 of our smaller ordered boundaries in PBEsol, on the same structures and by the same formula. Of those, 95 had a guest, and 183 were drawn at random. It gave no result on 2 more. Our DFT code's whole resistance differed from SIESTA's by a median 1.3%, and by at most 20%.", "lab_check": "We found no usable measurement of the resistance of a boundary or fault in such a compound. On elemental metals' clean boundaries this method missed its lab check, as in earlier studies, since real polycrystals resisted up to several times as much.", "doubts": ["Some of these results are doubtful; see the notes after them."], "results": {"r²SCAN": {"specific_resistance_fOhm_m2": 120, "conductance_per_fOhm_m2": 0.006521, "perfect_crystal's_ballistic_conductance_per_fOhm_m2": 0.03, "percent_of_channels_reflected": 78.2, "program's_estimate_of_the_k_sum's_error_in_the_conductance_percent": 1.0}, "PBEsol": {"specific_resistance_fOhm_m2": 57.1, "conductance_per_fOhm_m2": 0.01215, "perfect_crystal's_ballistic_conductance_per_fOhm_m2": 0.0397, "percent_of_channels_reflected": 69.4, "program's_estimate_of_the_k_sum's_error_in_the_conductance_percent": 1.0}, "LAK": {"specific_resistance_fOhm_m2": 200, "conductance_per_fOhm_m2": 0.004149, "perfect_crystal's_ballistic_conductance_per_fOhm_m2": 0.0244, "percent_of_channels_reflected": 83.0, "program's_estimate_of_the_k_sum's_error_in_the_conductance_percent": 1.0}, "PBEsol+SOC": {"no_result": "It ran out of memory."}}, "range_across_methods_as_percent_of_their_mean": 113.7, "resistivity_that_one_such_boundary_across_a_line_every_10_nm_would_add_uOhm_cm": {"r²SCAN": 1200, "PBEsol": 571, "LAK": 2000}, "copper_calculated_likewise": {"boundary": "Σ5 (210)[001] symmetric tilt boundary", "specific_resistance_fOhm_m2": {"r²SCAN": 0.142, "PBEsol": 0.14, "LAK": 0.146}, "this_boundary's_over_that": {"r²SCAN": 850, "PBEsol": 410, "LAK": 1400}}, "the_boundary": {"about": "In r²SCAN, for the clean boundary in the periodic bicrystal. A bond joins unlike atoms within 2.78 Å. An atom is disturbed if its neighbours lie, as a root mean square, over a tenth of the shortest bond from their places in either grain.", "lattice_constants_A": [2.937, 2.937, 2.885], "energy_J_m2": 3.361, "excess_volume_A3_per_A2": 0.48, "repeat's_area_A2": 42.7, "the_boundary's_plane_is": "no mirror or glide plane", "disturbed_atoms_per_nm2": 46.8, "net_bonds_missing_per_nm2": 16.4, "shortest_distances_A": {"bicrystal": {"N–N": 2.44, "N–Ta": 2.07, "Ta–Ta": 2.64}, "bulk": {"N–N": 2.88, "N–Ta": 2.23, "Ta–Ta": 2.88}}}, "its_electrons": {"method": "r²SCAN", "percent_reflected_at_0.15_eV_below_the_Fermi_level_at_it_and_0.15_eV_above": [55, 80, 96], "least_and_most_Bader_charge_e": {"between_the_crystals": {"Ta": [1.17, 1.98], "N": [-1.71, -1.61]}, "in_the_lower_crystal": {"N": -1.66, "Ta": 1.66}}}, "structure": {"repeat_in_the_plane_A": [[4.1164, 0.0, 0.0], [-2.0216, 10.3784, 0.0]], "lower_crystal": {"fills_the_heights_below_A": 3.794, "vectors_A": [[-4.1164, 0.0, 0.0], [2.0216, -10.3784, 0.0], [1.0474, 2.6966, 0.5043]], "atoms_A": [["Ta", 2.278, 4.408, 4.466], ["N", 2.315, 3.985, 6.652]]}, "atoms_between_A": [["Ta", 1.233, 1.711, 3.966], ["N", 3.292, 0.882, 4.133], ["Ta", 2.28, 4.404, 4.466], ["N", 0.222, 3.573, 4.635], ["Ta", -0.793, 7.104, 4.966], ["N", 1.267, 6.27, 5.131], ["Ta", 0.259, 9.805, 5.481], ["N", 2.316, 8.976, 5.641], ["Ta", 3.334, 2.117, 5.991], ["N", 1.275, 1.292, 6.158], ["Ta", 0.259, 4.808, 6.48], ["N", 2.319, 3.974, 6.649], ["Ta", 1.294, 7.515, 6.974], ["N", -0.761, 6.675, 7.134], ["Ta", -1.76, 10.221, 7.507], ["N", 0.301, 9.394, 7.66], ["Ta", 1.323, 2.524, 8.021], ["N", 3.386, 1.7, 8.193], ["Ta", 2.35, 5.207, 8.481], ["N", 0.302, 4.381, 8.664], ["Ta", -0.75, 7.916, 8.974], ["N", 1.317, 7.076, 9.115], ["Ta", 2.388, 0.256, 9.55], ["N", -1.711, 9.807, 9.71], ["Ta", 3.466, 2.943, 10.076], ["N", 1.392, 2.112, 10.265], ["Ta", 0.314, 5.645, 10.475], ["N", 2.403, 4.799, 10.652], ["Ta", 1.265, 8.327, 10.968], ["N", -0.741, 7.447, 11.014], ["N", 0.497, 10.206, 11.6], ["Ta", 0.45, 0.656, 11.69], ["Ta", 1.489, 3.42, 12.111], ["N", -0.487, 2.641, 12.228], ["Ta", 2.344, 6.154, 12.422], ["N", 0.385, 5.309, 12.633], ["Ta", 0.908, 9.557, 13.523], ["N", -1.146, 10.35, 13.773], ["Ta", -0.522, 3.955, 14.086], ["Ta", 0.121, 6.862, 14.123], ["N", 2.132, 7.549, 14.246], ["N", 1.616, 3.344, 14.269], ["Ta", 1.784, 1.409, 15.004], ["N", -0.227, 2.166, 15.341], ["Ta", -1.15, 9.076, 15.534], ["N", 0.891, 9.895, 15.735], ["Ta", 2.002, 6.348, 16.054], ["N", -0.063, 7.217, 16.241], ["Ta", 0.873, 3.697, 16.496], ["N", 2.971, 4.516, 16.762], ["Ta", 3.895, 0.987, 17.045], ["N", 1.838, 1.809, 17.2], ["Ta", 0.877, 8.663, 17.567], ["N", -1.186, 9.49, 17.73], ["Ta", -0.146, 5.959, 18.055], ["N", 1.904, 6.799, 18.234], ["Ta", 2.885, 3.286, 18.544], ["N", 0.83, 4.1, 18.722], ["Ta", 1.826, 0.579, 19.062], ["N", -0.226, 1.411, 19.232], ["Ta", -1.222, 8.256, 19.574], ["N", 0.83, 9.091, 19.745], ["Ta", 1.85, 5.56, 20.076], ["N", -0.208, 6.391, 20.246], ["Ta", 0.789, 2.866, 20.572], ["N", 2.849, 3.696, 20.742], ["Ta", 3.858, 0.171, 21.081], ["N", 1.8, 1.001, 21.251], ["Ta", 0.796, 7.85, 21.588], ["N", -1.265, 8.683, 21.758], ["Ta", -0.252, 5.153, 22.091], ["N", 1.805, 5.984, 22.26], ["Ta", 2.813, 2.458, 22.593], ["N", 0.755, 3.289, 22.761], ["Ta", -0.256, 10.14, 23.1], ["N", 3.822, 0.593, 23.266]], "upper_crystal": {"fills_the_heights_above_A": 23.436, "vectors_A": [[4.1164, 0.0, 0.0], [-2.0216, 10.3784, 0.0], [-1.0474, -2.6966, 0.5043]], "atoms_A": [["Ta", -0.183, 5.971, 18.057], ["N", -0.22, 6.394, 20.243]]}}, "notes_on_the_results": {"doubts": ["Few or none of the search's random starts led straight to this form, so a lower one may well exist.", "In r²SCAN, PBEsol and LAK: a crystal has few channels. "]}, "run_times": ["r²SCAN relaxation between two leads, in our DFT code (132 atoms): 34 s on one H100.", "r²SCAN transmission in our DFT code, in which at least one calculation stopped for want of memory: 3 s on 32 vCPUs (AMD EPYC).", "r²SCAN transmission in our DFT code (274 atoms): 806 s on one H100.", "PBEsol transmission in our DFT code, in which at least one calculation stopped for want of memory: 2 s on 32 vCPUs (AMD EPYC).", "PBEsol transmission in our DFT code (274 atoms): 701 s on one H100.", "LAK transmission in our DFT code, in which at least one calculation stopped for want of memory: 3 s on 32 vCPUs (AMD EPYC).", "LAK transmission in our DFT code (274 atoms): 863 s on one H100.", "transmission in our DFT code, with no result as it ran out of memory, 2 runs: 5 to 7 s each on one H100.", "PBEsol+SOC transmission in our DFT code, in which at least one calculation stopped for want of memory, 2 runs: 5 to 7 s each on 32 vCPUs (Intel Xeon)."]}